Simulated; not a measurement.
{"formula": "Zn2Cr3O8", "space_group": "P-1", "property": "magnetocrystalline anisotropy and orbital moments", "method": {"name": "r²SCAN with spin–orbit coupling, in the projected form, by second variation, without the spins' canting", "program": "dft", "known_error": "Our tests hardly cover such a crystal, and so don't give its error. r²SCAN has no unique form for spins that can tilt. On 60 random magnets with small cells, in the DFT code but with older PAW data and coarser k-meshes, the spin–orbit part in its multicollinear form, which we trust less, differed from the projected form's by a median of 21%, and had the other sign for 6."}, "notes": ["The anisotropy field is 2K/M, the magnetic hardness is √(K/μ₀M²), and the bound on the energy product is for a coercivity as large as that field.", "An element's sites are numbered as they come in the structure.", "The remaining notes are on the crystal's structure and ground state.", "r²SCAN+U can choose the wrong magnetic order, or give one to a crystal that really has none.", "With a U, an order of the d orbitals can distort a crystal far more than it really does."], "caution": "Some of these results are doubtful; see the notes after them.", "values": {"anisotropy_constant_MJ_per_m3": 0.26, "anisotropy_energy_meV_per_magnetic_atom": 0.075, "easy_axis": "[1 −0.65 −0.70]", "hard_axis": "[0.54 1 −0.93]", "direction_is_clear_of_the_known_error": null, "anisotropy_field_T": 1.3, "magnetic_hardness_parameter": 1.13, "bound_on_the_energy_product_kJ_per_m3": 52, "spin_magnetisation_T": 0.51, "orbital_moments_μB": {"spins along [1 −0.65 −0.70]": {"Cr1": -0.035, "Cr2": -0.032, "O4": 0.002, "O3": -0.002}, "spins along [1 0.06 0.63]": {"Cr1": -0.013, "Cr2": -0.032, "O4": -0.002, "O3": 0.002}}}, "structure": {"cell": {"a": 4.978, "b": 5.828, "c": 5.841, "alpha": 60.27, "beta": 71.6, "gamma": 89.42}, "sites": [["Zn", "2i", 0.1471, 0.6863, 0.6256], ["Cr", "1a", 0, 0, 0], ["Cr", "2i", 0.4874, 0.2597, 0.0039], ["O", "2i", 0.2451, 0.8626, 0.8047], ["O", "2i", 0.2544, 0.8916, 0.2193], ["O", "2i", 0.2638, 0.335, 0.7864], ["O", "2i", 0.2831, 0.3824, 0.2215]], "relaxed_in": "r²SCAN+U (U = 1 eV on Cr)", "starting_structure": "a calculated one from the Alexandria database"}, "ground_state": {"method": "r²SCAN+U", "program": "dft", "energy_above_hull_meV_per_atom": 81, "magnetic_order": "ferromagnetic"}, "notes_on_the_results": {"notes": ["These values may be far off, even in sign, since it is an insulator whose Cr has 2 of one spin's d orbitals, and none of the other's, over 80% full.", "Spin–orbit coupling is added to the collinear state by second variation. In r²SCAN the spin moments within atomic spheres are Cr1 1.78, Cr2 1.67, O2 0.03, O4 −0.05, O3 −0.06, O1 −0.10 μB. This calculation leaves out the U, so its moments and gap differ from the ground state's. Without spin–orbit coupling, and on a rough k-mesh, the gap is about 0.3 eV.", "The easiest direction comes out as [1 −0.65 −0.70]. Spins along [1 0.06 0.63] cost 0.075 meV per magnetic atom more, and along [0.54 1 −0.93], the hardest, 0.159. The barrier between the first two is K = 0.263 MJ/m³. In our tests on insulators semilocal functionals have missed by as much as this K, so which direction is easiest is in some doubt.", "In meV per magnetic atom, the energy along [1 0.06 0.63] less that along [1 −0.65 −0.70] is made of +0.076 from spin–orbit coupling in second variation and −0.001 from the dipolar fields between the atoms (without a sample's shape). Half the change in each element's spin–orbit energy is Zn −0.001, Cr +0.071, O +0.006. That splits what two elements cause together equally between them, and would add up to the first part if second order were exact.", "Orbital moments are means over a site's atoms, projected on orthogonalised (Löwdin) atomic orbitals, in second variation, and positive where parallel to the atom's spin.", "The dipolar part is summed over the spin density of the run without spin–orbit coupling. It leaves out each atom's field on itself, taking an atom to be all the points that lie nearest to it.", "In its projected form, r²SCAN sees the spin density only along the direction that is being tested, so a tilt of the spins away from that direction has no exchange field. Symmetry lets the spins cant when they lie along some of these directions. The projected form leaves out the energy of that canting, which can exceed the whole anisotropy, and reverse its sign. Second variation in the multicollinear form, which includes canting but can also give an ion a false anisotropy, above all one of spin ½, would make the whole energy along [1 0.06 0.63] less that along [1 −0.65 −0.70] +0.031 meV per magnetic atom, in place of +0.075.", "The finest k-mesh has 1,200 points, with a smearing of 0.05 eV. The directions are compared by their free energies at that smearing. The PAW data and the cutoff, of 594 eV, are the defaults of the DFT code.", "The anisotropy is for 0 K, and includes the dipolar energy. We haven't tested the orbital moments against measurements. The anisotropy belongs to the distorted crystal, and can be quite different in space group C2/m, with which the relaxation began.", "The remaining notes are on the crystal's structure and ground state.", "The crystal's relaxation began in space group C2/m with 13 atoms in the primitive cell, and didn't keep that symmetry.", "Another structure of this formula, one from the Materials Project in space group P6_3mc, lies 10 meV per atom below the crystal.", "In our tests on oxides of tetravalent or pentavalent Cr, so narrow a gap in r²SCAN with a U was typically a quarter of HSE06's. So it may be several times too narrow, though the only one that we could set against measurement was too wide."]}, "run_times": {"this_property": ["r²SCAN single point (13 atoms, 150 k-points, spin-polarised): 51 s on 4 vCPUs (Intel Xeon).", "NumPy and SciPy, dipolar sum over the spin density: 12 s on 4 vCPUs (Intel Xeon).", "r²SCAN single point with force-theorem magnetic anisotropy, continued from the converged state, 2 runs (13 atoms, 150 k-points, 1,200-point k-mesh for the non-self-consistent bands, spin-polarised): 7.3 to 8.9 min each on 4 vCPUs (Intel Xeon).", "Together these used 69 vCPU-minutes."]}}